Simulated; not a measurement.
{"title": "Selective deposition: binding and first reactions of MoOCl₄ [tetrachlorooxomolybdenum] on amorphous Al₂O₃ with 7.2 OH per nm²", "notation": "A star marks what is bound to the surface.", "series": [{"series": "Selective deposition: MoOCl₄ [tetrachlorooxomolybdenum] on each surface", "what_changes": "the surface"}, {"series": "Selective deposition: each precursor on amorphous Al₂O₃ with 7.2 OH per nm²", "what_changes": "the precursor"}], "method": {"slab": "The slab was cut from a glass that the learned potential PET-MAD-S 1.6 quenched from the melt, and that r²SCAN+rVV10 relaxed to zero stress. Its lower part is held, and carries three split water molecules. That potential placed the water, and annealed the slab, and r²SCAN+rVV10 then chose among several forms. For this record DFT relaxed all but the 52 held atoms of the slab's 111 (Al₃₆H₁₄O₆₁), in a periodic cell of 10.36 by 10.70 Å at 90° (1.11 nm²) that is 30 Å high.", "dft": "Plane-wave PAW DFT, with a cutoff of 540 eV (around which the plane waves fade out), the Γ point alone, Gaussian smearing of 0.01 eV and a dipole correction. Each gas is one molecule in a box, at the same cutoff. Structures were converged on r²SCAN+rVV10's own forces, to 0.03 eV/Å unless a doubt says otherwise, by our optimiser, in which a learned potential only chooses the next point. Each energy is then a single point with a search for lower electronic states, magnetic ones included. The values in HSE06-D3(BJ), optB88-vdW and rev-vdW-DF2 are such single points on r²SCAN+rVV10's structures, and not those methods' own minima or saddles. ωB97M-V was run only where r²SCAN+rVV10 gives the slab a gap of over 1.2 eV in all the states concerned.", "search_for_poses": "Poses of the whole molecule were proposed by the learned potential PET-MAD-S 1.6.0 and another learned potential, from 208 starts and by brief heating. DFT relaxed 7 of the lowest. The bound state is the lowest that stayed whole, of those and of the reactions' own starts, and a lower one may exist.", "search_for_reactions": "The sorts of reaction were chosen by rule, from the molecule's groups and the face's sites. Each was searched with the potential PET-MAD (PET-MAD-S 1.6, learned from r²SCAN without spin), with D3(BJ) added, from many docked starts at a few sites of each kind and from the lowest poses, by climbing from half-made bonds and by driving them. A second search with a learned potential proposed further paths. DFT followed the likeliest paths of the likeliest sorts, going by their tops and by how firmly their products are held. A product is its own path's, and a lower one may lie at another site. A saddle has a negative curvature in DFT, and was followed down on both sides. No barrier was searched for between the gas, the bound state and a path's own start, unless its outcome or doubts say so. A lower path, or another reaction altogether, may exist.", "warnings": "The optimiser's points go through the program's interface for dynamics, which can warn of a trajectory's energy whenever the search jumps to an unrelated structure. A real change of electronic state at a given structure shows against its single point, and is then listed as a doubt.", "states": "All of these are r²SCAN+rVV10's, unless a key names another method. An atom's number is its place in the cell, and a bonded neighbour is any atom within about 1.3 times the sum of the covalent radii, which at a saddle can be a mere contact. Energies count from the surface before the step, with any arriving gas far away. An imaginary wavenumber is from DFT's curvature along a direction that the optimiser's model gave, so its size is a lower limit. A slab's gap and edges are those of the whole thin slab at its k-points, surface states and underside included, so they aren't the material's own. Where a molecule has no bound empty level, its LUMO is a state of its box. The dipole is the whole cell's, and is positive where its positive end is on top. Lists of vibrations hold the other atoms still, and so can give a smaller imaginary one. Positions are those of the molecule and the atoms that hold it, with the vacuum along +z."}, "known_errors": ["This method's transition states missed our check against measurements: r²SCAN+rVV10 put 18 of 19, mostly of small molecules on silicon and metals, lower against the gas than experiments do, and was off by 0.38 eV on average (76% of their mean size, or 3.7 decades in a rate at 250 °C), and rev-vdW-DF2 by 0.30 eV (59%). A second check judged r²SCAN+rVV10's mean errors by pass marks that we fixed beforehand. Its measurements are mostly of small molecules, and its desorptions mostly of weakly bound ones, near 200 K. The 55 free-energy barriers to desorption from metals were 22% off, mostly too high, which passes, but is no better than guessing one value for all (rev-vdW-DF2 was 30% off, mostly too low, and misses). Without Au and Ag r²SCAN+rVV10's error is 32%, which would miss. The 31 on bare oxides and graphite were 18% off, which passes (rev-vdW-DF2 was 29% off, and misses). The 20 prefactors of desorption were 1.5 decades off, mostly too high, which only just passes, but is no better than guessing one value for all. The 16 free-energy barriers to a first reaction on metals were 26% off, mostly too low, which misses (rev-vdW-DF2 was 26% off, mostly too low, and misses). The 14 free-energy barriers to a layer's decomposition on metals were 51% off, mostly too high, which misses, and is no better than guessing one value for all (rev-vdW-DF2 was 50% off, and misses). The worst was four times too high, in a perfect layer that left its fragments no free site, and 3 more layers gave no value. The 10 chances that a precursor reacts at a collision were 4.2 decades off, too high in 8, which misses, and is no better than guessing one value for all (rev-vdW-DF2 was 4.0 decades off, too high in 8, and misses). About half of those references are our estimates from the dose that saturates a face, whereas the calculation is for its best site. The 12 chances that H₂ or CH₄ reacts at a collision with a metal were 1.6 decades off, too high in 12, which passes (rev-vdW-DF2 was 1.0 decades off, too high in 10, and passes). The 43 full layers' densities were 27% off, which misses. On metals the outcome was right for 42 of 43 molecules that react on heating, and 18 of 27 that leave whole, which misses. Another 5 of its slowest cases hadn't ended. No rate was checked for a precursor of Mo, Ru or Hf, on a native oxide, or for any precursor on a layer.", "In r²SCAN+rVV10, 39 bound states moved by 0.02 eV on average (1% of the binding), and by 0.2 eV at most. The tops of 34 fastest reactions moved by 0.11 eV (11% of the barrier): four were lower by 0.1 to 0.5 eV, and three were higher, the worst by 0.8 and 1.2 eV. Once a slower reaction's top fell by 0.5 eV, which made it the fastest. Both searches share their potentials and their rules for sites, so they can miss the same path.", "Outside the rates, energies are electronic ones, extrapolated to no smearing, with no zero-point, thermal or entropy terms and no spin–orbit coupling. They hold for this slab and coverage, and the slab's size wasn't varied for this case.", "The face is one ideal slab, without steps, defects or impurities other than any that its description names, and it carries one such molecule in each cell.", "These are calculated steps on ideal slabs, and no forecast of whether or where a film grows, even where the methods agree. A rule that we built on such steps called 22 of 50 published cases of selective deposition rightly (44%), where always saying “no selectivity” gets 25.", "The Al₂O₃ slab isn't in its lowest form. The values here count from the slab as it was prepared, unless they say otherwise."], "doubts": ["This is one patch of 1.1 nm² of one glass, whose sites differ from each other and from other patches'.", "Some of these results are doubtful; see the notes after them."], "binding": {"value": {"quantity": "adsorption energy, which is negative where it binds. With its sign turned it's the barrier to desorption, if none lies in the way of adsorption", "eV": {"r²SCAN+rVV10": -1.62, "HSE06-D3(BJ)": -1.74, "optB88-vdW": -1.55, "rev-vdW-DF2": -1.32}, "agreement": "The slab's 4 methods with dispersion agree on the sign, and span 0.42 eV, or 26% of r²SCAN+rVV10's value."}, "relaxed_poses_above_the_lowest_in_r²SCAN+rVV10_eV": "0.00, 0.00, 0.00, 0.05, 0.11, 0.18, 0.92. These are the relaxations' own energies, before any search for a lower magnetic state.", "held_by": "1 bond between its Mo and the face's O, 2 hydrogen bonds between its Cl and the face's H and 1 hydrogen bond between its O and the face's H", "shortest_distances_Å": {"its Mo to the face's O": 2.04, "its Cl to the face's H": 2.07, "its O to the face's H": 2.22}, "its_most_stretched_bond": "Mo–Cl, by 12%", "states": {"the surface alone": {"bonded_neighbours_Å": {"O106": "H107 0.96, Al75 1.71", "H108": "O79 1.05"}, "bader_charges_e": {"O106": -1.44, "H108": 0.65}, "gap_eV": {"r²SCAN+rVV10": 4.59, "HSE06-D3(BJ)": 5.68}, "band_edges_from_the_vacuum_eV": {"r²SCAN+rVV10": {"highest_filled": -6.72, "lowest_empty": -2.14}, "HSE06-D3(BJ)": {"highest_filled": -7.6, "lowest_empty": -1.92}}, "dipole_e_Å": -0.24}, "the free molecule": {"bonded_neighbours_Å": {"Mo112": "O113 1.65, Cl117 2.29, Cl114 2.29, Cl116 2.29, Cl115 2.29", "Cl115": "Mo112 2.29"}, "bader_charges_e": {"Mo112": 2.39, "Cl115": -0.44}, "homo_lumo_gap_eV": {"r²SCAN+rVV10": 1.66, "HSE06-D3(BJ)": 2.49}}, "the bound molecule": {"bonded_neighbours_Å": {"O106": "H107 0.97, Al75 1.86, Mo112 2.04", "H108": "O69 0.99", "Mo112": "O113 1.67, O106 2.04, Cl116 2.26, Cl114 2.28, Cl117 2.35, Cl115 2.57", "Cl115": "Mo112 2.57"}, "bader_charges_e": {"O106": -1.29, "H108": 0.64, "Mo112": 2.52, "Cl115": -0.67, "sum over the atoms from the gas": -0.23}, "gap_eV": {"r²SCAN+rVV10": 1.07, "HSE06-D3(BJ)": 2.16}, "dipole_e_Å": -0.5}}, "vibrations": {"method": "r²SCAN+rVV10, harmonic, with imaginary wavenumbers written as negative", "moving_atoms": "H2Cl4MoO4", "zero_point_energy_less_the_reactants_eV": 0.07, "wavenumbers_per_cm": [3644, 3241, 1104, 1053, 991, 822, 644, 624, 598, 568, 506, 489, 417, 400, 385, 380, 333, 274, 266, 250, 239, 204, 187, 170, 154, 136, 111, 81, 74, 66, 50, 37, 28]}, "positions_Å": "O69 2.88 3.85 14.91; Al75 -1.23 2.52 15.58; O106 -0.27 2.85 17.13; H107 0.04 3.77 17.07; H108 2.67 3.69 15.86; Mo112 0.99 1.85 18.40; O113 -0.10 0.58 18.39; Cl114 0.12 3.05 20.14; Cl115 2.29 4.01 17.88; Cl116 2.70 1.05 19.65; Cl117 2.08 1.09 16.46"}, "reactions": [{"sort": "exchange of its Cl with the face's O–H", "equation": "O–H* + MoOCl₄ → O–MoOCl₃* + HCl", "reacting_bonds": {"where_the_path's_search_began": "at an OH bonded to one Al, with that group's own hydrogen", "bonds_to_form": ["H107–Cl115", "Mo112–O106"], "bonds_to_break": ["O106–H107"], "bonds_free_to_break_or_stay": ["Mo112–Cl115"]}, "outcome": "One saddle was found on the path. At the path's start a proton had already moved. Driven back in DFT, that met no clear barrier. The product has a lower form, which a learned potential found and DFT relaxed, and the way to it wasn't calculated.", "doubts": ["Some of these results are doubtful; see the notes after them."], "values": [{"quantity": "barrier, from the bound molecule to the highest saddle", "eV": {"r²SCAN+rVV10": 0.35, "HSE06-D3(BJ)": 0.36, "optB88-vdW": 0.35, "rev-vdW-DF2": 0.32}, "agreement": "The slab's 4 methods with dispersion span 0.04 eV, or 11% of r²SCAN+rVV10's value."}, {"quantity": "energy of the highest saddle, from the reactants apart", "eV": {"r²SCAN+rVV10": -1.27, "HSE06-D3(BJ)": -1.38, "optB88-vdW": -1.2, "rev-vdW-DF2": -0.99}, "agreement": "The slab's 4 methods with dispersion agree on the sign, and span 0.39 eV, or 31% of r²SCAN+rVV10's value."}, {"quantity": "reaction energy with all the products on the surface, from the reactants apart", "eV": {"r²SCAN+rVV10": -1.69, "HSE06-D3(BJ)": -1.9, "optB88-vdW": -1.65, "rev-vdW-DF2": -1.41}, "agreement": "The slab's 4 methods with dispersion agree on the sign, and span 0.49 eV, or 29% of r²SCAN+rVV10's value."}, {"quantity": "reaction energy with the by-product in the gas, from the reactants apart", "eV": {"r²SCAN+rVV10": -1.16, "HSE06-D3(BJ)": -1.36, "optB88-vdW": -1.11, "rev-vdW-DF2": -0.96}, "agreement": "The slab's 4 methods with dispersion agree on the sign, and span 0.40 eV, or 34% of r²SCAN+rVV10's value."}, {"quantity": "the same, with the product in its settled form", "eV": {"r²SCAN+rVV10": -1.3, "HSE06-D3(BJ)": -1.56, "optB88-vdW": -1.3, "rev-vdW-DF2": -1.1}, "agreement": "The slab's 4 methods with dispersion agree on the sign, and span 0.46 eV, or 35% of r²SCAN+rVV10's value."}, {"quantity": "desorption energy of the by-product, which includes the surface's relaxation afterwards, with no barrier searched for", "eV": {"r²SCAN+rVV10": 0.53, "HSE06-D3(BJ)": 0.54, "optB88-vdW": 0.54, "rev-vdW-DF2": 0.45}, "agreement": "The slab's 4 methods with dispersion agree on the sign, and span 0.09 eV, or 17% of r²SCAN+rVV10's value."}], "states": [{"state": "the path's start", "is": "a minimum", "energy_eV": -1.62, "lengths_Å": {"H107–Cl115": 2.4, "Mo112–O106": 2.04, "O106–H107": 0.97, "Mo112–Cl115": 2.57}, "bonded_neighbours_Å": {"O106": "H107 0.97, Al75 1.86, Mo112 2.04", "H107": "O106 0.97", "Mo112": "O113 1.67, O106 2.04, Cl116 2.26, Cl114 2.28, Cl117 2.35, Cl115 2.57", "Cl115": "Mo112 2.57"}, "bader_charges_e": {"O106": -1.29, "H107": 0.63, "Mo112": 2.52, "Cl115": -0.67, "sum over the atoms from the gas": -0.23}, "gap_eV": {"r²SCAN+rVV10": 1.07, "HSE06-D3(BJ)": 2.16}, "dipole_e_Å": -0.5, "other_bonds_since_the_reactants": "O69–H108 formed, and O79–H108 parted"}, {"state": "the saddle", "is": "a saddle", "energy_eV": -1.27, "lengths_Å": {"H107–Cl115": 1.55, "Mo112–O106": 1.88, "O106–H107": 1.22, "Mo112–Cl115": 3.17}, "angles_deg": {"O106–H107–Cl115": 156, "Mo112–Cl115–H107": 47, "H107–O106–Mo112": 98, "Cl115–Mo112–O106": 59}, "imaginary_wavenumber_per_cm": 629, "bonded_neighbours_Å": {"O106": "H107 1.22, Al75 1.87, Mo112 1.88", "H107": "O106 1.22, Cl115 1.55", "Mo112": "O113 1.66, O106 1.88, Cl114 2.28, Cl116 2.28, Cl117 2.36", "Cl115": "H107 1.55"}, "bader_charges_e": {"O106": -1.19, "H107": 0.54, "Mo112": 2.52, "Cl115": -0.62}, "gap_eV": {"r²SCAN+rVV10": 1.17, "HSE06-D3(BJ)": 2.3}, "dipole_e_Å": -0.51, "other_bonds_since_the_reactants": "O69–H108 formed, and O79–H108 parted"}, {"state": "the path's end", "is": "a minimum", "energy_eV": -1.69, "lengths_Å": {"H107–Cl115": 1.3, "Mo112–O106": 1.76, "O106–H107": 3.23, "Mo112–Cl115": 3.8}, "bonded_neighbours_Å": {"O106": "Mo112 1.76, Al75 1.83", "H107": "Cl115 1.30", "Mo112": "O113 1.67, O106 1.76, Cl114 2.28, Cl116 2.31, Cl117 2.45", "Cl115": "H107 1.30"}, "bader_charges_e": {"O106": -1.11, "H107": 0.37, "Mo112": 2.54, "Cl115": -0.38}, "gap_eV": {"r²SCAN+rVV10": 1.87, "HSE06-D3(BJ)": 3.07}, "dipole_e_Å": -0.68, "other_bonds_since_the_reactants": "O69–H108 formed, and O79–H108 parted"}, {"state": "the surface after the step", "is": "a minimum", "lengths_Å": {"Mo112–O106": 1.77}, "bonded_neighbours_Å": {"O106": "Mo112 1.77, Al75 1.82", "Mo112": "O113 1.67, O106 1.77, Cl114 2.29, Cl116 2.31, Cl117 2.41"}, "bader_charges_e": {"O106": -1.12, "Mo112": 2.54}, "gap_eV": {"r²SCAN+rVV10": 1.86, "HSE06-D3(BJ)": 3.06}, "band_edges_from_the_vacuum_eV": {"r²SCAN+rVV10": {"highest_filled": -7.25, "lowest_empty": -5.38}, "HSE06-D3(BJ)": {"highest_filled": -8.15, "lowest_empty": -5.09}}, "dipole_e_Å": -0.66, "other_bonds_since_the_reactants": "O69–H108 formed, and O79–H108 parted"}, {"state": "the leaving gas", "is": "a molecule of HCl", "lengths_Å": {"H107–Cl115": 1.28}, "bonded_neighbours_Å": {"H107": "Cl115 1.28", "Cl115": "H107 1.28"}, "bader_charges_e": {"H107": 0.29, "Cl115": -0.29}, "homo_lumo_gap_eV": {"r²SCAN+rVV10": 7.77, "HSE06-D3(BJ)": 8.29}}, {"state": "the settled product", "bonded_neighbours_Å": {"O106": "Mo112 1.79, Al75 1.81", "Mo112": "O113 1.66, O106 1.79, Cl114 2.31, Cl116 2.36, Cl117 2.36"}, "bader_charges_e": {"O106": -1.13, "Mo112": 2.52}, "gap_eV": {"r²SCAN+rVV10": 1.99, "HSE06-D3(BJ)": 3.18}, "dipole_e_Å": -0.64}], "vibrations_at_its_top": {"method": "r²SCAN+rVV10, harmonic, with imaginary wavenumbers written as negative", "moving_atoms": "H3Cl4MoO4", "zero_point_energy_less_the_reactants_eV": -0.08, "wavenumbers_per_cm": [3747, 3488, 1288, 1036, 1030, 959, 827, 813, 772, 634, 569, 537, 516, 478, 426, 389, 388, 364, 337, 311, 270, 261, 241, 188, 185, 168, 139, 118, 88, 82, 79, 61, 40, 37, 27, -628]}, "positions_Å": {"the saddle": "Al75 9.14 2.52 15.58; O106 10.15 2.72 17.14; H107 10.83 3.74 17.19; Mo112 11.09 1.71 18.43; O113 10.32 0.25 18.51; Cl114 10.05 2.87 20.10; Cl115 12.02 4.63 17.60; Cl116 12.93 1.52 19.76; Cl117 12.57 1.21 16.65", "the surface after the step": "Al75 9.13 2.51 15.64; O106 10.08 2.55 17.20; Mo112 11.03 1.67 18.40; O113 10.42 0.13 18.59; Cl114 10.05 2.74 20.18; Cl116 13.06 2.01 19.45; Cl117 12.45 1.09 16.54"}, "notes_on_the_results": {"doubts": ["By the path's start, O79–H108 parted too. The energies include that."]}}, {"sort": "scission of its Mo–Cl bond", "equation": "MoOCl₄ → MoOCl₃* + Cl*", "reacting_bonds": {"where_the_path's_search_began": "with the molecule's Mo brought to an OH bonded to one Al, and its Cl to an Al atom bonded to five O", "bonds_to_form": ["Mo112–O103", "Cl116–Al89"], "bonds_to_break": ["Mo112–Cl116"]}, "outcome": "One saddle was found on the path.", "doubts": ["Some of these results are doubtful; see the notes after them."], "values": [{"quantity": "barrier, from the bound molecule to the highest saddle", "eV": {"r²SCAN+rVV10": 1.32, "HSE06-D3(BJ)": 1.36, "optB88-vdW": 1.19, "rev-vdW-DF2": 1.19}, "agreement": "The slab's 4 methods with dispersion span 0.17 eV, or 13% of r²SCAN+rVV10's value."}, {"quantity": "energy of the highest saddle, from the reactants apart", "eV": {"r²SCAN+rVV10": -0.3, "HSE06-D3(BJ)": -0.38, "optB88-vdW": -0.35, "rev-vdW-DF2": -0.12}, "agreement": "The slab's 4 methods with dispersion agree on the sign, and span 0.26 eV, or 87% of r²SCAN+rVV10's value."}, {"quantity": "reaction energy with all the products on the surface, from the reactants apart", "eV": {"r²SCAN+rVV10": -1.38, "HSE06-D3(BJ)": -1.43, "optB88-vdW": -1.27, "rev-vdW-DF2": -1.05}, "agreement": "The slab's 4 methods with dispersion agree on the sign, and span 0.38 eV, or 28% of r²SCAN+rVV10's value."}], "states": [{"state": "the saddle", "is": "a saddle", "energy_eV": -0.3, "lengths_Å": {"Mo112–O103": 2.13, "Cl116–Al89": 2.22, "Mo112–Cl116": 3.95}, "angles_deg": {"Cl116–Mo112–O103": 85, "Mo112–Cl116–Al89": 105}, "imaginary_wavenumber_per_cm": 33, "bonded_neighbours_Å": {"Al89": "O90 1.83, O81 1.89, O71 1.90, O78 2.00, Cl116 2.22", "O103": "H104 0.97, Al84 1.88, Mo112 2.13", "Mo112": "O113 1.66, O103 2.13, Cl115 2.19, Cl117 2.24, Cl114 2.30", "Cl116": "Al89 2.22"}, "bader_charges_e": {"Al89": 2.58, "O103": -1.33, "Mo112": 2.42, "Cl116": -0.83, "sum over the atoms from the gas": -0.14}, "gap_eV": {"r²SCAN+rVV10": 0.6, "HSE06-D3(BJ)": 1.52}, "dipole_e_Å": -0.18, "other_bonds_since_the_reactants": "O70–Al84 formed, and O56–Al89 and O70–Al88 parted"}, {"state": "the path's end", "is": "a minimum", "energy_eV": -1.38, "lengths_Å": {"Mo112–O103": 2.12, "Cl116–Al89": 2.19, "Mo112–Cl116": 5.91}, "bonded_neighbours_Å": {"Al89": "O90 1.83, O81 1.89, O78 1.94, O71 1.95, Cl116 2.19", "O103": "H104 0.97, Al84 1.83, Mo112 2.12", "Mo112": "O113 1.66, O103 2.12, O106 2.28, Cl115 2.26, Cl114 2.28, Cl117 2.30", "Cl116": "Al89 2.19"}, "bader_charges_e": {"Al89": 2.58, "O103": -1.33, "Mo112": 2.55, "Cl116": -0.85, "sum over the atoms from the gas": -0.25}, "gap_eV": {"r²SCAN+rVV10": 0.82, "HSE06-D3(BJ)": 1.79}, "dipole_e_Å": -0.46, "other_bonds_since_the_reactants": "O70–Al84 and O106–Mo112 formed, and O56–Al89 parted"}], "notes_on_the_results": {"doubts": ["At the saddle none of the step's own bonds is clearly forming or breaking: each is either well beyond a bond's length or little changed by the unstable mode, in which Cl114 moves most. So it's either a very loose saddle or that of another motion on the way, such as a group's turning. Values that rest on it are this path's, and a better path may lie lower."]}}], "other_sorts_that_were_searched": [{"sort": "addition of the face's O–H to its oxo ligand", "equation": "O–H* + MoOCl₄ → O–MoCl₄(OH)*", "outcome": "The potential ranked it behind those above, so DFT didn't follow it."}], "rates": {"about": "Rates are by transition-state theory, from each named method's energies on r²SCAN+rVV10's structures, with a value for each temperature. The spread is the range of the methods' logarithms. rev-vdW-DF2 and optB88-vdW are close kin, so their agreement shows little. Gases are ideal, with their translation, rigid rotation, symmetry number and spin. Calculated vibrations are r²SCAN+rVV10's harmonic ones, of the whole molecule and of the surface's light atoms that it engages. A small imaginary one counts as real, and any under 50 cm⁻¹ is raised to that. Estimated vibrations come from a rule of ours, which turns a gas's rigid motions into soft vibrations and is fitted to calculated ones, so their prefactors are only typical ones. On 919 calculated states, most of them outside that fit, it misses the free energy's thermal part by 12% on average (about 13-fold in a rate at 280 °C), and by far more with bulky ligands, so it's shifted to match a like calculated state where there is one. Every site is taken to cover 0.2 nm², to match the calculated one, to ignore its neighbours and to trap each molecule that strikes it while it's empty. Desorption follows from that by detailed balance. “At once” marks a constant over kT/h, about 10¹³ s⁻¹, where this theory fails and no spread is given. A reaction's rate is how fast an unreacted site is converted for good, if that were its only reaction. A product can fall back until its by-product leaves, or until a further step uses it up, which is assumed to take a second. Only the time that a site spends unreacted is counted, so a rate can exceed that step's. The rate includes the wait for a molecule, so it can't exceed the collisions, and methods that all reach that limit may still differ on the barrier. Tunnelling, other conformers and a weakly bound molecule's free gliding are left out, so the spread isn't the whole error. These are single steps on an ideal face, and not rates of growth.", "celsius": [150, 250, 350, 450], "gas_pressure_Pa": 10, "log10_collisions_with_a_site_per_second": [4.2, 4.2, 4.1, 4.1], "the_whole_molecule": {"vibrations": "calculated", "entropy_of_adsorption_J_per_mol_K_at_250_C_and_1_bar": -188, "desorption": {"log10_prefactor_per_second_at_250_C": 17.8, "arrhenius_activation_energy_eV_at_250_C": {"r²SCAN+rVV10": 1.47, "rev-vdW-DF2": 1.17, "optB88-vdW": 1.4, "HSE06-D3(BJ)": 1.59}, "log10_rate_constant_per_second": {"r²SCAN+rVV10": [0.2, 3.6, 5.8, 7.4], "rev-vdW-DF2": [3.8, 6.5, 8.3, 9.6], "optB88-vdW": [1.1, 4.3, 6.4, 8.0], "HSE06-D3(BJ)": [-1.3, 2.4, 4.8, 6.6], "spread": [5.1, 4.1, 3.5, 3.0]}}, "log10_share_of_sites_taken_if_it_did_not_react": {"r²SCAN+rVV10": [0.0, -0.1, -1.7, -3.4], "rev-vdW-DF2": [-0.1, -2.3, -4.2, -5.5], "optB88-vdW": [0.0, -0.4, -2.3, -3.9], "HSE06-D3(BJ)": [0.0, 0.0, -0.8, -2.5], "spread": [0.1, 2.3, 3.4, 3.0]}}, "reactions": [{"equation": "O–H* + MoOCl₄ → O–MoOCl₃* + HCl", "vibrations": "calculated", "over_its_transition_state_from_the_bound_molecule": {"log10_prefactor_per_second_at_250_C": 13.1, "arrhenius_activation_energy_eV_at_250_C": {"r²SCAN+rVV10": 0.22, "rev-vdW-DF2": 0.2, "optB88-vdW": 0.22, "HSE06-D3(BJ)": 0.23}, "log10_rate_constant_per_second": {"r²SCAN+rVV10": [10.5, 11.0, 11.4, 11.6], "rev-vdW-DF2": [10.8, 11.3, 11.6, 11.8], "optB88-vdW": [10.6, 11.1, 11.4, 11.6], "HSE06-D3(BJ)": [10.4, 10.9, 11.2, 11.5], "spread": [0.4, 0.4, 0.4, 0.3]}}, "log10_reverse_rate_constant_per_second": {"r²SCAN+rVV10": [7.5, 8.3, 8.8, 9.2], "rev-vdW-DF2": [7.5, 8.3, 8.9, 9.3], "optB88-vdW": [7.2, 8.0, 8.6, 9.1], "HSE06-D3(BJ)": [6.3, 7.3, 8.0, 8.6], "spread": [1.2, 1.0, 0.9, 0.7]}, "desorption_of_its_by_product": {"log10_prefactor_per_second_at_250_C": 14.5, "arrhenius_activation_energy_eV_at_250_C": {"r²SCAN+rVV10": 0.44, "rev-vdW-DF2": 0.36, "optB88-vdW": 0.45, "HSE06-D3(BJ)": 0.45}, "log10_rate_constant_per_second": {"r²SCAN+rVV10": [9.2, 10.2, 10.9, 11.3], "rev-vdW-DF2": [10.2, 11.0, 11.6, 11.9], "optB88-vdW": [9.1, 10.1, 10.8, 11.3], "HSE06-D3(BJ)": [9.0, 10.1, 10.8, 11.3], "spread": [1.2, 0.9, 0.8, 0.6]}}, "log10_chance_that_a_colliding_molecule_reacts_before_it_leaves": {"r²SCAN+rVV10": [0.0, 0.0, 0.0, 0.0], "rev-vdW-DF2": [0.0, 0.0, 0.0, 0.0], "optB88-vdW": [0.0, 0.0, 0.0, 0.0], "HSE06-D3(BJ)": [0.0, 0.0, 0.0, 0.0], "spread": [0.0, 0.0, 0.0, 0.0]}, "log10_rate_per_site_per_second_if_it_were_the_only_reaction": {"r²SCAN+rVV10": [4.2, 4.2, 4.1, 4.1], "rev-vdW-DF2": [4.2, 4.2, 4.1, 4.1], "optB88-vdW": [4.2, 4.2, 4.1, 4.1], "HSE06-D3(BJ)": [4.2, 4.2, 4.1, 4.1], "spread": [0.0, 0.0, 0.0, 0.0]}}, {"equation": "MoOCl₄ → MoOCl₃* + Cl*", "note": "By r²SCAN+rVV10 at 250 °C its product mostly falls back, so its rate rests on the assumed further step, and would be higher if that is quicker.", "vibrations": "calculated and estimated", "over_its_transition_state_from_the_bound_molecule": {"log10_prefactor_per_second_at_250_C": 13.1, "log10_rate_constant_per_second": {"r²SCAN+rVV10": [-1.6, 1.2, 3.1, 4.5], "rev-vdW-DF2": [-0.2, 2.4, 4.1, 5.4], "optB88-vdW": [-0.2, 2.4, 4.1, 5.4], "HSE06-D3(BJ)": [-2.2, 0.7, 2.7, 4.2], "spread": [2.0, 1.7, 1.4, 1.2]}}, "log10_rate_per_site_per_second_if_it_were_the_only_reaction": {"r²SCAN+rVV10": [-1.8, -1.2, -2.7, -4.2], "rev-vdW-DF2": [-1.9, -3.7, -5.3, -6.5], "optB88-vdW": [-1.8, -1.8, -3.5, -4.9], "HSE06-D3(BJ)": [-2.5, -1.8, -2.3, -3.8], "spread": [0.7, 2.5, 3.0, 2.7]}}]}, "notes_on_the_results": {"doubts": ["One of the face's protons moved to, or well towards, another atom under the bound molecule. The binding includes that, and no barrier to it was searched for."]}, "run_times": ["placing of the adsorbate's starts, by geometry alone: 3 s on 4 vCPUs (AMD EPYC).", "relaxations with a learned potential, and not DFT, 2 runs (117 atoms): 2 to 28 s each on one shared H100.", "anneals by molecular dynamics, and relaxations with a learned potential, and not DFT, 3 runs (115 to 117 atoms): 32 to 47 s each on one shared H100.", "search for poses with the learned potential PET-MAD-S 1.6.0 and D3 (117 atoms): 995 s on 16 vCPUs (Intel Xeon).", "r²SCAN+rVV10 relaxation, with the learned potential PET-MAD choosing the steps, 13 runs (111 to 117 atoms): 35 to 81 s each on 16 vCPUs (AMD EPYC).", "r²SCAN+rVV10 single point, with a search for lower electronic states, 13 runs (111 to 117 atoms): 33 to 120 s each on 16 vCPUs (AMD EPYC, Intel Xeon).", "r²SCAN+rVV10 relaxation of a molecule in the DFT code, with the learned potential PET-MAD choosing the steps, 2 runs (2 to 6 atoms): 19 s each on 8 vCPUs (AMD EPYC).", "r²SCAN+rVV10 single point of a molecule in the DFT code, with a search for lower electronic states, 2 runs (2 to 6 atoms): 18 to 23 s each on 8 vCPUs (AMD EPYC).", "search for the step's paths with the learned potential PET-MAD and D3(BJ), 3 runs (117 atoms): 4,806 to 7,451 s each on 16 vCPUs (AMD EPYC).", "first guesses at the step's saddles with the learned potential PET-MAD and D3(BJ), 3 runs (117 atoms): 405 to 508 s each on 16 vCPUs (AMD EPYC).", "searches for saddles and their ends with a learned potential, and not DFT, 9 runs (117 atoms): 28 to 333 s each on one shared H100.", "turning groups about their bonds, with no energies, 3 runs: 2 to 3 s each on 4 vCPUs (AMD EPYC, Intel Xeon).", "checks of the proposed structures with the learned potential PET-MAD and D3(BJ), 3 runs (117 atoms): 393 to 428 s each on 8 vCPUs (AMD EPYC, Intel Xeon).", "r²SCAN+rVV10 search for saddles and their ends in the DFT code, with the learned potential PET-MAD choosing the steps, 3 runs (117 atoms): 407 to 924 s each on 16 vCPUs (AMD EPYC).", "rev-vdW-DF2 single point, with a search for lower electronic states, 2 runs (111 to 115 atoms): 30 to 35 s each on 16 vCPUs (AMD EPYC).", "optB88-vdW single point, with a search for lower electronic states, 2 runs (111 to 115 atoms): 39 to 46 s each on 16 vCPUs (AMD EPYC).", "HSE06-D3(BJ) single point, with a search for lower electronic states, 2 runs (111 to 115 atoms): 14 s each on one H200.", "ωB97M-V single point, with a search for lower electronic states (115 atoms): 25 s on one H200.", "rev-vdW-DF2 single point of a molecule in the DFT code, with a search for lower electronic states, 2 runs (2 to 6 atoms): 17 to 56 s each on 8 vCPUs (AMD EPYC, Intel Xeon).", "optB88-vdW single point of a molecule in the DFT code, with a search for lower electronic states, 2 runs (2 to 6 atoms): 16 to 19 s each on 8 vCPUs (AMD EPYC).", "HSE06-D3(BJ) single point of a molecule in the DFT code, with a search for lower electronic states, 2 runs (2 to 6 atoms): 15 to 29 s each on 8 vCPUs (AMD EPYC).", "rev-vdW-DF2 single points on 4 structures in the DFT code, with a search for lower electronic states (117 atoms): 146 s on 16 vCPUs (AMD EPYC).", "optB88-vdW single points on 4 structures in the DFT code, with a search for lower electronic states (117 atoms): 124 s on 16 vCPUs (AMD EPYC).", "HSE06-D3(BJ) single points on 4 structures in the DFT code, with a search for lower electronic states (117 atoms): 46 s on one H200.", "rev-vdW-DF2 single points on 3 structures in the DFT code, with a search for lower electronic states (117 atoms): 115 s on 16 vCPUs (AMD EPYC).", "optB88-vdW single points on 3 structures in the DFT code, with a search for lower electronic states (117 atoms): 103 s on 16 vCPUs (AMD EPYC).", "HSE06-D3(BJ) single points on 3 structures in the DFT code, with a search for lower electronic states (117 atoms): 43 s on one H200.", "r²SCAN+rVV10 force constants by finite differences in the DFT code, 7 runs (111 to 117 atoms): 175 to 712 s each on 16 vCPUs (AMD EPYC).", "r²SCAN+rVV10 force constants by finite differences in the DFT code, 2 runs (2 to 6 atoms): 36 to 155 s each on 8 vCPUs (AMD EPYC)."]}